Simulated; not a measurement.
{"formula": "SrB6", "space_group": "Pm-3m", "property": "relaxed structure and ground state", "method": {"name": "revPBE", "program": "dft", "in_general": "The crystal is relaxed with density functional theory in a plane-wave PAW code, using revPBE, a GGA functional, with spin. DFT starts from a learned potential's guess (PET-MAD or PET-OMat) where that lies near the starting structure, and from the starting structure too where the guess goes far. A few collinear magnetic orders are tried wherever a moment survives, and the relaxation keeps the starting symmetry unless such an order lowers it. All this is at 0 K, for perfectly ordered crystals, without zero-point energy, spin–orbit coupling, a Hubbard U or long-range dispersion forces."}, "structure": {"cell": {"a": 4.221}, "sites": [["Sr", "1a", 0, 0, 0], ["B", "6f", 0.2033, 0.5, 0.5]], "relaxed_in": "revPBE", "starting_structure": "a measured one from the Crystallography Open Database", "before_relaxation": {"space_group": "Pm-3m", "cell": {"a": 4.19}, "sites": [["Sr", "1a", 0, 0, 0], ["B", "6f", 0.207, 0.5, 0.5]]}}, "values": {"volume_Å3_per_atom": 10.74, "density_g_per_cm3": 3.37, "formation_energy_eV_per_atom": -0.447, "band_gap_eV": 0.0, "magnetic_order": "none"}, "measured": ["Measured at an unlisted temperature: a = 4.190 Å (Wyckoff, The Structure of Crystals, supplement to the second edition, 1935; COD 5910016). Cells that old were often given in kX units, and so may be 0.2% too short. The relaxed volume is 2.2% larger. In the measured cell, the relaxed fractional coordinates put every atom within 0.02 Å of its measured place."], "notes_on_the_results": {"notes": ["Relaxed SrB₆: space group Pm-3m, 7 atoms in the primitive cell, 10.74 Å³ per atom, 3.37 g/cm³", "Neighbours: Sr has 24 B at 3.11 Å. B has 5 B (1 at 1.72 and 4 at 1.77 Å) and 4 Sr at 3.11 Å.", "Formation energy: −0.447 eV per atom, from fcc Sr (space group Fm-3m, ferromagnetic in revPBE, unlike the real metal) and α-rhombohedral B (space group R-3m).", "Magnetism: no moments survive from a start with parallel spins.", "Band gap (revPBE): none, or under 0.05 eV, as the valence and conduction bands touch or nearly do. They are at most 0.01 eV apart, and the search goes no further. The density of states at the Fermi level, averaged over about 0.1 eV, is under 0.02 per eV per atom."]}, "run_times": {"this_calculation": ["The learned potential PET-MAD, first guess at the structure, which DFT may not use (7 atoms): 11 s on 4 vCPUs (Intel Xeon).", "revPBE single point, 4 runs (7 atoms): from 2 s (128 k-points, spin-polarised) to 3 s (256 k-points, light settings) on 4 vCPUs (AMD EPYC), summing to 10 s.", "revPBE relaxation (7 atoms, 500 k-points, 6 steps): 3 s on 4 vCPUs (AMD EPYC).", "revPBE single point with band energies, 4 runs (7 atoms, 500 k-points): from 3 s (bands at 79 k-points) to 5 s (bands at 339 k-points) on 4 vCPUs (AMD EPYC), summing to 14 s.", "Together these used 2.5 vCPU-minutes."]}}